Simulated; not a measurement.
{"formula": "Sr8N4F3", "space_group": "C2/m", "property": "Bader charges", "method": {"name": "r²SCAN, with Bader's analysis of the density", "program": "our DFT code", "known_error": "In our tests on over 100 crystals, our DFT code's and VASP's mean charges of an element differed by 0.01 e in the median, and by about 0.3 e at most, in perchlorates, where our DFT code's match a calculation with all the electrons."}, "notes": ["Sites are numbered by element in the order of the structure's list, and are given only where an element's atoms differ by 0.05 e or more.", "A Bader charge is not an oxidation state: in a salt it's usually smaller, and in an alloy it also counts how the atoms share the space.", "Our own script averages the atoms' charges, and gives any maximum of the density on a bond between two like atoms of a non-metal or metalloid to those atoms.", "The remaining notes are on the crystal's structure and ground state.", "r²SCAN can choose the wrong magnetic order, or give one to a crystal that really has none."], "caution": "The crystal's structure or ground state is in some doubt; see the notes after the results.", "values": {"mean_charges_e": {"Sr": 1.39, "N": -2.0, "F": -0.91}, "charges_of_unlike_sites_e": {"Sr1": 1.38, "Sr2": 1.46, "Sr3": 1.37, "Sr4": 1.37, "N1": -1.95, "N2": -2.0, "N3": -2.03}, "mean_basin_volumes_Å3": {"Sr": 19.9, "N": 22.4, "F": 16.2}, "electrons_outside_the_atoms_per_formula_unit": 0.43}, "structure": {"cell": {"a": 10.597, "b": 10.842, "c": 7.515, "beta": 134.79}, "sites": [["Sr", "4g", 0, 0.236, 0], ["Sr", "4h", 0, 0.2381, 0.5], ["Sr", "4i", 0.2221, 0, 0.4681], ["Sr", "4i", 0.2397, 0, 0.9905], ["N", "2a", 0, 0, 0], ["N", "2c", 0, 0, 0.5], ["N", "4e", 0.25, 0.25, 0], ["F", "2d", 0, 0.5, 0.5], ["F", "4f", 0.25, 0.25, 0.5]], "relaxed_in": "r²SCAN", "starting_structure": "a calculated one from the Alexandria database"}, "ground_state": {"method": "r²SCAN", "program": "our DFT code", "energy_above_hull_meV_per_atom": 83, "magnetic_order": "ferromagnetic", "kind_of_order_is_decided_in_this_method": false}, "notes_on_the_results": {"notes": ["The density has maxima away from the nuclei, whose 0.43 electrons per formula unit belong to no atom.", "The basins leave out 3% of the cell, where the density is under 0.001 electrons per bohr³ or belongs to no atom.", "The remaining notes are on the crystal's structure and ground state.", "The magnetic order is undecided, since a rougher run with opposed spins, which are slight within the atomic spheres, ended near or below parallel spins and wasn't followed up.", "In r²SCAN, a gap as narrow as this crystal's is often half the real one, or less."]}, "run_times": {"this_property": ["Our DFT code, r²SCAN single point with Bader charges (15 atoms, 300 k-points, spin-polarised): 90 s on 16 vCPUs (Intel Xeon)."]}}